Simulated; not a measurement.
{"formula": "Ti3Ru2Pt", "space_group": "P4/mmm", "property": "Mössbauer parameters", "of": {"nucleus": "99Ru"}, "method": {"name": "r²SCAN", "program": "dft", "known_error": "In our tests its isomer shifts missed 11 measured ones by 0.06 mm/s on average, of a range of 1.9."}, "notes": ["The parameters are for atoms at rest. Velocities are for the γ ray of 89.4 keV. The coupling is eQVzz, for the excited level's tabulated quadrupole moment Q of +231 mb (Stone, IAEA, INDC(NDS)-0833, 2021).", "The isomer shift is against Ru metal, from the density at the nucleus by a straight line that is fitted to the measured shifts of 11 sites. Four of those are complex ions, which we calculated in salts of our own choice. We haven't compared this nucleus's calculated couplings with measured ones.", "Spin–orbit coupling is left out, which can move the gradients at and beside Pt. In our tests it moved some heavy elements' by next to nothing, and Bi's in Bi₂Se₃ by over half."], "values": {"sites": {"Ru": {"isomer_shift_mm_per_s": -0.01, "quadrupole_coupling_mm_per_s": -0.04, "Vzz_1e21_V_per_m2": -0.54, "asymmetry": 0, "Vzz_axis": "along c"}}}, "structure": {"cell": {"a": 3.126, "c": 9.095}, "sites": [["Ti", "1a", 0, 0, 0], ["Ti", "2g", 0, 0, 0.327], ["Ru", "2h", 0.5, 0.5, 0.1675], ["Pt", "1d", 0.5, 0.5, 0.5]], "relaxed_in": "r²SCAN", "starting_structure": "a calculated one from the Alexandria database"}, "ground_state": {"method": "r²SCAN", "program": "dft", "energy_above_hull_meV_per_atom": 73, "magnetic_order": "none"}, "notes_on_the_results": {"notes": ["By Löwdin's projections, Ru's d orbitals hold 7.43 electrons, and dxy + dx²−y² − (dxz + dyz)/2 − dz² is −0.01, with z along the axis of Vzz. These counts move charge from anions to cations, so they compare only between sites with like neighbours, and to about 0.03 electron. A positive imbalance makes Vzz more positive, but uneven p orbitals, which aren't counted, often outweigh it."]}, "run_times": {"this_property": ["r²SCAN single point with electric field gradients (6 atoms, 4,332 k-points): 9 s on 16 vCPUs (AMD EPYC).", "r²SCAN single point with electric field gradients (6 atoms, 2,000 k-points): 18 s on 4 vCPUs (AMD EPYC).", "r²SCAN single point (6 atoms, 968 k-points): 14 s on 4 vCPUs (AMD EPYC).", "Together these used 4.5 vCPU-minutes."]}}